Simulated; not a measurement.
{"formula": "RaOsF6", "space_group": "R-3m", "property": "orbital make-up of the electronic states", "method": {"name": "r²SCAN, with Löwdin's projections of the states", "program": "our DFT code", "known_error": "In our tests on 61 crystals, our DFT code and VASP agreed within 0.05 eV on a centre and 1 point on a share nine times in ten, but another choice of orbitals often changes a share by 10 to 60% of itself, and typically moves a centre by 0.1 eV, or by 0.3 for an early metal's d and 0.7 for a metal's p."}, "notes": ["Our DFT code projects the states on free atoms' orbitals, made orthogonal by Löwdin's method, and our own script averages over energy, so counts and shares are approximate.", "A shell's centre is the mean energy of the middle 80% of its filled states, over all its element's atoms, and its marks are the means around their 10% and 90% points. Its count includes its share of the bonds, so a formally empty shell has one too.", "What a shell has below the lowest energy that is counted, as in the 2s bands of N, O and F, is left out, so its count can be short.", "Energies are from the valence-band top, and states are counted down to −12 eV. A shell may have gaps between its marks, so its centre is a mean and needn't be a level. Weight in a distant band can pull a mark far out, and the centre too.", "The shares of the highest filled and the lowest empty state are means over any states that are degenerate with them. Those within 0.3 eV can differ, since a flatter band nearby can outweigh that state.", "The rest of the states lies in shells that aren't named, such as most elements' outer s, or in no orbital, as between the atoms. Most metals' empty p shells aren't projected on, so their neighbours' counts and shares take in part of that weight.", "The empty d shell of Ra is projected on for the shares, and not for the counts.", "The d shell of Ra is wide enough to take in part of the neighbours' states, so its weight in the filled states can be too high.", "These states are calculated without spin–orbit coupling, which would split Os 5d.", "The remaining notes are on the crystal's structure and ground state.", "Nearly all the compounds of Ra from which the hull is built are copies of like elements' compounds, so a missing competing phase is likelier than usual.", "With spin–orbit coupling a gap in r²SCAN is usually too narrow, so it needn't be nearer the real one than the gap without.", "The magnetic orders were compared without spin–orbit coupling, which is strong on Os, and can change which is lowest.", "r²SCAN can choose the wrong magnetic order, or give one to a crystal that really has none."], "caution": "The crystal's structure or ground state is in some doubt; see the notes after the results.", "values": {"filled_shells": {"Os 5d": {"electrons_per_atom": 5.4, "centre_eV": -4.11, "lower_mark_eV": -7.9, "upper_mark_eV": -0.2}, "F 2p": {"electrons_per_atom": 5.6, "centre_eV": -5.71, "lower_mark_eV": -7.7, "upper_mark_eV": -4.3}}, "shares_within_0.3_eV_of_the_valence_band_top_percent": {"Os 5d": 74, "F 2p": 24, "Ra 6d": 1, "the rest": 1}, "shares_within_0.3_eV_of_the_conduction_band_bottom_percent": {"Os 5d": 78, "F 2p": 21, "Ra 6d": 1, "the rest": 1}, "shares_of_the_highest_filled_state_percent": {"Os 5d": 73, "F 2p": 26, "the rest": 1}, "shares_of_the_lowest_empty_state_percent": {"Os 5d": 79, "F 2p": 18, "Ra 6d": 2, "the rest": 1}, "other_spins_edge_below_the_valence_band_top_eV": 0.66, "other_spins_edge_above_the_conduction_band_bottom_eV": 2.29, "top_and_bottom_have_opposite_spins": false}, "structure": {"cell": {"a": 7.683, "c": 7.318}, "sites": [["Ra", "3a", 0, 0, 0], ["Os", "3b", 0, 0, 0.5], ["F", "18h", 0.1184, 0.8816, 0.6568]], "relaxed_in": "r²SCAN", "starting_structure": "a guess, made by putting other elements into another crystal's structure, with its cell estimated from like compounds, by learned potentials and a fit to DFT's volumes"}, "ground_state": {"method": "r²SCAN", "program": "our DFT code", "energy_above_hull_meV_per_atom": 0, "magnetic_order": "ferromagnetic", "kind_of_order_is_decided_in_this_method": false}, "notes_on_the_results": {"notes": ["The remaining notes are on the crystal's structure and ground state.", "The magnetic order is undecided, since the lowest states are too close to rank with confidence.", "The gap depends on the order: in r²SCAN and on the same k-points, another state, with opposed spins and no net moment, has a gap that is 0.07 eV wider.", "Without a U, the gap in r²SCAN of a compound with moments on an open d shell can be several times too narrow.", "By the formula's charges, its Os has four 5d electrons, and in an octahedron spin–orbit coupling usually leaves such an ion with no moment (J = 0). So the real crystal may well have no moments on Os, and no order of them. In our tests K₂OsBr₆ and Ba₂YIrO₆ kept their moments even with the coupling, though both are really non-magnetic (Warzanowski et al., doi:10.1103/PhysRevB.108.125120, 2023; and Hammerath et al., arXiv:1707.06027, 2017)."]}, "run_times": {"this_property": ["Our DFT code, r²SCAN single point with density of states, 2 runs (8 atoms, 6×6×6 k-mesh, 11×11×11 k-mesh for the density of states, spin-polarised): 18 to 25 s each on 16 vCPUs (Intel Xeon).", "Of these, the runs added for the analysis of the shells (methods run: r²SCAN) used 4.8 vCPU-minutes.", "Of these, the runs added for the analysis of the band edges (methods run: r²SCAN) used 6.7 vCPU-minutes.", "A calculation may also rest on runs that weren't added for it."]}}